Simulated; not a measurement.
{"material": "amorphous Zr₀.₆Tm₀.₄O₁.₅₄N₀.₁₇ on Si", "family": "amorphous insulators on silicon, germanium and other cubic channels", "design": {"channel": "Si", "host": "Zr", "guest": "Tm", "share": 0.4, "nitrogen": 0.1}, "what": "one periodic stack of amorphous Zr₀.₆Tm₀.₄O₁.₅₄N₀.₁₇ and Si(001), with two interfaces", "formula": "Tm16Zr24N8O76Si88", "method": "A stack is periodic, with two abrupt interfaces on Si(001), and has no native oxide, interlayer, hydrogen or fixed charge. The insulator has just enough extra anions to take the electrons of the faces' cut bonds. The insulator was melted and quenched between the faces by the learned potential PET-MAD, with every mass set to 25 u, under restraints that keep the channel whole, its back bonds free of anions, the anions apart and the film unpolarised. Then r²SCAN relaxed it for up to about eight steps at one k-point, with the channel's inner planes held, and lined up the two sides by the potentials at their atoms. The insulator's edges are medians over 6 cells of the glass alone, which PET-MAD quenched and r²SCAN relaxed. They are from PBE0 with 1/ε∞ of exact exchange, in one snapshot of PET-MAD's zero-point and 300 K vibrations. The channel's edges are HSE06's at r²SCAN's lattice, with the valence edge raised as spin–orbit coupling raises r²SCAN's. The code is our DFT code, but for the channel's lattice and spin–orbit shift and the glass's ε∞, which are VASP's.", "check_against_measurements": {"summary": "This method failed its check, against internal photoemission from one group on 12 channels and photoemission from seven groups on silicon. Between channels, a change in the insulator's conduction edge over the channel's valence edge was 0.68 eV off (root mean square), where 0.5 was allowed and predicting no change gives 0.70. A change of insulator was 0.69 eV off for electrons, against 0.64, and 0.87 for holes, against 0.92. Without silica, both were about twice as far off as predicting no change. Against internal photoemission, the conduction edges of insulators other than silica lay 0.5 eV too low on silicon, on average, and 0.5 eV too high on germanium. Barriers for holes were 0.7 eV too high on average, and Al₂O₃'s and HfO₂'s on silicon 0.9 to 2.3 eV too high. Nine of the alloy channels weren't compared, SiGe among them. The channel's gap, which the barrier for electrons subtracts, is unchecked, as are the density, the permittivity and the bonds.", "properties": {}}, "known_limit": "Where our DFT code holds a lanthanide's 4f shell in the core, it uses pslibrary's PAW files with an added f projector. That projector was set by agreement with VASP, so a repeat in VASP isn't wholly independent.", "caveats": ["The potential feels no long-range field, and it sets where the ions near the interface end up, and so the interface's dipole. Melting eight pairs again in r²SCAN moved their mean barriers by up to 0.7 eV, and the standard errors leave that out.", "A stack has a gap if r²SCAN gives it over 0.3 eV at its one k-point. The others are averaged in, and the mean is unsound if they are the majority.", "The learned potential treated Tm as Lu. DFT has Tm with its 4f shell in the core, so the edges leave out any 4f levels.", "By our own rule, a cell is partly crystallised if its cations' strongest Bragg peak is over half a perfect crystal's. Glassy ones have 0.15 to 0.4 of it, and some lie between.", "The hybrid's gaps of these glasses can miss those of real films by about 2 eV either way. Silica's is 9.9 eV against a measured 8.9 (Afanas'ev and Stesmans, 2000)."], "why_null": "On silicon, melts by this potential put the conduction edges of Al₂O₃, AlN and ZrO₂ 0.9 to 1.7 eV below those from internal photoemission, so such melts' barriers are left null where the cations are mostly Al or mostly Zr.", "against_photoemission": "This very pair wasn't compared. In the check's ZrO₂ on Si, the insulator's conduction edge over the channel's valence edge is 0.57 eV below the median of 3 series of measurements (whose values span 1.0 eV), and the barrier for holes is 0.30 eV above the median of 3 series of measurements (whose values span 0.6 eV). Nitrogen moves the valence edge, and this design may miss by another amount.", "this_stack": {"electron_barrier_ev": null, "hole_barrier_ev": null, "r2scan_gap_at_one_k_point_ev": 0.898}, "mean_of_all_stacks": {"electron_barrier_ev": null, "hole_barrier_ev": null, "percent_with_a_gap": 100.0}, "partly_crystallised": false, "strongest_bragg_peak_of_the_cations": 0.35, "mean_atom_of_the_channel_faces": {"bonds_to_insulator_anions": 2.0, "bonds_to_insulator_cations": 0.0, "bonds_along_the_face": 0.0, "share_with_under_four_bonds": 0.0}, "largest_force_left_ev_angstrom": 0.127, "quench_ps": 14.1, "structure_from_learned_potential": {"lattice_angstrom": [[10.88, 0.0, 0.0], [0.0, 10.88, 0.0], [0.0, 0.0, 29.696]], "sites_fractional": [["Si", 0.0457, 0.0259, 0.4637], ["Si", 0.2335, 0.2263, 0.4553], ["Si", 0.9742, 0.5024, 0.4598], ["Si", 0.2898, 0.757, 0.4538], ["Si", 0.4638, 0.9903, 0.4661], ["Si", 0.7898, 0.2746, 0.4614], ["Si", 0.5277, 0.5194, 0.4604], ["Si", 0.7314, 0.7321, 0.4562], ["Si", 0.1235, 0.3831, 0.4159], ["Si", 0.3722, 0.1196, 0.4101], ["Si", 0.1325, 0.8724, 0.4149], ["Si", 0.3933, 0.6212, 0.4083], ["Si", 0.6313, 0.3686, 0.4166], ["Si", 0.8952, 0.1289, 0.416], ["Si", 0.6226, 0.8887, 0.4188], ["Si", 0.871, 0.6285, 0.4088], ["Si", 0.005, 0.2563, 0.367], ["Si", 0.2489, 0.9959, 0.3655], ["Si", 0.0036, 0.7532, 0.367], ["Si", 0.2516, 0.5007, 0.3675], ["Si", 0.5026, 0.2495, 0.3683], ["Si", 0.7556, 0.0061, 0.3707], ["Si", 0.5102, 0.7595, 0.3665], ["Si", 0.7459, 0.4968, 0.3664], ["Si", 0.125, 0.125, 0.3206], ["Si", 0.375, 0.375, 0.3206], ["Si", 0.125, 0.625, 0.3206], ["Si", 0.375, 0.875, 0.3206], ["Si", 0.625, 0.125, 0.3206], ["Si", 0.875, 0.375, 0.3206], ["Si", 0.625, 0.625, 0.3206], ["Si", 0.875, 0.875, 0.3206], ["Si", 0.0, 0.0, 0.2748], ["Si", 0.25, 0.25, 0.2748], ["Si", 0.0, 0.5, 0.2748], ["Si", 0.25, 0.75, 0.2748], ["Si", 0.5, 0.0, 0.2748], ["Si", 0.75, 0.25, 0.2748], ["Si", 0.5, 0.5, 0.2748], ["Si", 0.75, 0.75, 0.2748], ["Si", 0.125, 0.375, 0.229], ["Si", 0.375, 0.125, 0.229], ["Si", 0.125, 0.875, 0.229], ["Si", 0.375, 0.625, 0.229], ["Si", 0.625, 0.375, 0.229], ["Si", 0.875, 0.125, 0.229], ["Si", 0.625, 0.875, 0.229], ["Si", 0.875, 0.625, 0.229], ["Si", 0.0, 0.25, 0.1832], ["Si", 0.25, 0.0, 0.1832], ["Si", 0.0, 0.75, 0.1832], ["Si", 0.25, 0.5, 0.1832], ["Si", 0.5, 0.25, 0.1832], ["Si", 0.75, 0.0, 0.1832], ["Si", 0.5, 0.75, 0.1832], ["Si", 0.75, 0.5, 0.1832], ["Si", 0.125, 0.125, 0.1374], ["Si", 0.375, 0.375, 0.1374], ["Si", 0.125, 0.625, 0.1374], ["Si", 0.375, 0.875, 0.1374], ["Si", 0.625, 0.125, 0.1374], ["Si", 0.875, 0.375, 0.1374], ["Si", 0.625, 0.625, 0.1374], ["Si", 0.875, 0.875, 0.1374], ["Si", 0.9999, 0.0023, 0.0928], ["Si", 0.2473, 0.2535, 0.0888], ["Si", 0.9955, 0.5052, 0.0938], ["Si", 0.2533, 0.7483, 0.0907], ["Si", 0.4977, 0.0045, 0.0862], ["Si", 0.745, 0.2493, 0.0925], ["Si", 0.4963, 0.5018, 0.0869], ["Si", 0.7408, 0.7542, 0.0897], ["Si", 0.1169, 0.3877, 0.0465], ["Si", 0.366, 0.1304, 0.0381], ["Si", 0.1254, 0.8775, 0.0485], ["Si", 0.3623, 0.6238, 0.0376], ["Si", 0.6243, 0.3672, 0.0434], ["Si", 0.8624, 0.1155, 0.0486], ["Si", 0.6251, 0.8777, 0.0368], ["Si", 0.8702, 0.6264, 0.048], ["Si", 0.9729, 0.2622, 0.0101], ["Si", 0.2493, 0.9799, 0.9938], ["Si", 0.9928, 0.759, 0.0053], ["Si", 0.1881, 0.5403, 0.9919], ["Si", 0.4976, 0.2544, 0.9916], ["Si", 0.7922, 0.9691, 0.9921], ["Si", 0.4696, 0.7743, 0.9927], ["Si", 0.7787, 0.4721, 0.0025], ["O", 0.4772, 0.0627, 0.5136], ["O", 0.5294, 0.7202, 0.5617], ["O", 0.0025, 0.3068, 0.7985], ["Zr", 0.3427, 0.1338, 0.8465], ["O", 0.3204, 0.8159, 0.6272], ["N", 0.7803, 0.4293, 0.8163], ["Zr", 0.5719, 0.5124, 0.5762], ["Tm", 0.3709, 0.4198, 0.8997], ["O", 0.6787, 0.9183, 0.8762], ["Zr", 0.059, 0.2716, 0.5968], ["Zr", 0.3405, 0.7463, 0.5589], ["N", 0.9099, 0.8707, 0.977], ["Tm", 0.6209, 0.7227, 0.8807], ["Tm", 0.2545, 0.4639, 0.5238], ["N", 0.2102, 0.474, 0.94], ["O", 0.8091, 0.6385, 0.8733], ["O", 0.9299, 0.0637, 0.6984], ["Tm", 0.99, 0.0119, 0.9276], ["Zr", 0.8488, 0.6381, 0.8058], ["Zr", 0.8638, 0.2226, 0.8344], ["N", 0.276, 0.5896, 0.5838], ["O", 0.2351, 0.5338, 0.8506], ["O", 0.9115, 0.8116, 0.7817], ["Tm", 0.9585, 0.8778, 0.7119], ["O", 0.2846, 0.7886, 0.7591], ["Zr", 0.7155, 0.7772, 0.5701], ["O", 0.1542, 0.8107, 0.5598], ["N", 0.0858, 0.6582, 0.9761], ["O", 0.6344, 0.6233, 0.4701], ["O", 0.1004, 0.9535, 0.764], ["O", 0.9754, 0.5302, 0.761], ["Zr", 0.7848, 0.9347, 0.8197], ["O", 0.1939, 0.9911, 0.9418], ["Tm", 0.045, 0.1546, 0.7512], ["O", 0.1388, 0.3798, 0.6432], ["O", 0.5641, 0.1534, 0.959], ["O", 0.1876, 0.7852, 0.8808], ["O", 0.9131, 0.7721, 0.584], ["O", 0.2683, 0.6664, 0.4977], ["O", 0.0419, 0.1828, 0.9704], ["O", 0.3195, 0.2953, 0.493], ["O", 0.7482, 0.3957, 0.6828], ["O", 0.4973, 0.7502, 0.9382], ["O", 0.7457, 0.2093, 0.5073], ["O", 0.4864, 0.6625, 0.7446], ["Zr", 0.6542, 0.7577, 0.7352], ["Zr", 0.2404, 0.0037, 0.6463], ["Tm", 0.1232, 0.7139, 0.6247], ["O", 0.8831, 0.3674, 0.9825], ["O", 0.2378, 0.1926, 0.7858], ["O", 0.78, 0.0478, 0.9435], ["Zr", 0.3731, 0.7471, 0.6963], ["O", 0.6929, 0.7494, 0.8083], ["Tm", 0.3257, 0.1573, 0.5491], ["O", 0.9741, 0.1759, 0.884], ["O", 0.9142, 0.0675, 0.8005], ["O", 0.2536, 0.9695, 0.8327], ["O", 0.7876, 0.2223, 0.7517], ["O", 0.3351, 0.3394, 0.5806], ["O", 0.5523, 0.7943, 0.6777], ["O", 0.6747, 0.9579, 0.5921], ["Tm", 0.5462, 0.9765, 0.647], ["Zr", 0.2849, 0.9907, 0.7561], ["O", 0.2048, 0.0983, 0.7042], ["O", 0.0354, 0.6558, 0.8295], ["Zr", 0.9966, 0.7768, 0.5262], ["O", 0.2163, 0.4508, 0.7618], ["O", 0.9915, 0.6033, 0.6616], ["O", 0.2487, 0.6066, 0.6782], ["O", 0.6927, 0.1145, 0.8257], ["Tm", 0.1014, 0.6175, 0.904], ["O", 0.7523, 0.5906, 0.741], ["Zr", 0.828, 0.2017, 0.6771], ["O", 0.4365, 0.7549, 0.853], ["Zr", 0.6282, 0.1005, 0.9], ["O", 0.4959, 0.5075, 0.6381], ["N", 0.6409, 0.137, 0.6816], ["O", 0.6126, 0.3227, 0.5945], ["Zr", 0.3476, 0.8611, 0.9005], ["N", 0.1577, 0.1165, 0.4852], ["O", 0.4437, 0.0188, 0.8892], ["Tm", 0.3631, 0.6386, 0.8026], ["O", 0.0915, 0.3652, 0.5456], ["O", 0.3782, 0.9434, 0.6983], ["O", 0.9522, 0.9066, 0.865], ["O", 0.9748, 0.9458, 0.502], ["O", 0.7307, 0.5285, 0.9546], ["Zr", 0.312, 0.457, 0.6313], ["O", 0.3593, 0.8777, 0.9776], ["Zr", 0.8286, 0.4071, 0.7481], ["Zr", 0.3609, 0.3204, 0.758], ["O", 0.5599, 0.3093, 0.7576], ["O", 0.8742, 0.2145, 0.6095], ["O", 0.4947, 0.2427, 0.8628], ["O", 0.9854, 0.4476, 0.8822], ["O", 0.8779, 0.3935, 0.4753], ["O", 0.3744, 0.3447, 0.6922], ["O", 0.7959, 0.7814, 0.6893], ["O", 0.7286, 0.2819, 0.8851], ["Zr", 0.7893, 0.4635, 0.8957], ["O", 0.6809, 0.9415, 0.7571], ["O", 0.426, 0.4411, 0.8078], ["O", 0.2509, 0.264, 0.8801], ["O", 0.3763, 0.8652, 0.4796], ["N", 0.7224, 0.6011, 0.5945], ["O", 0.5866, 0.5079, 0.8743], ["Zr", 0.0919, 0.4688, 0.8138], ["O", 0.0167, 0.5981, 0.4995], ["O", 0.4788, 0.4902, 0.5118], ["O", 0.1629, 0.1189, 0.5976], ["O", 0.398, 0.0622, 0.6126], ["O", 0.9697, 0.3172, 0.7073], ["O", 0.4388, 0.3583, 0.9602], ["Tm", 0.0937, 0.3083, 0.9189], ["Zr", 0.082, 0.8506, 0.8246], ["Tm", 0.0944, 0.483, 0.7024], ["O", 0.4426, 0.1007, 0.7793], ["Tm", 0.5646, 0.3316, 0.6664], ["O", 0.7881, 0.7716, 0.5061], ["Zr", 0.6242, 0.1233, 0.7532], ["Tm", 0.7048, 0.1617, 0.5707], ["O", 0.1085, 0.8717, 0.6657], ["Zr", 0.5941, 0.3711, 0.8278], ["Tm", 0.8029, 0.5973, 0.6609]]}, "structure_after_r2scan": {"lattice_angstrom": [[10.88, 0.0, 0.0], [0.0, 10.88, 0.0], [0.0, 0.0, 29.696]], "sites_fractional": [["Si", 0.0462, 0.0212, 0.4635], ["Si", 0.2306, 0.2246, 0.4551], ["Si", 0.9726, 0.4966, 0.4592], ["Si", 0.2908, 0.7597, 0.4542], ["Si", 0.4662, 0.9904, 0.4649], ["Si", 0.7872, 0.2726, 0.46], ["Si", 0.5249, 0.5182, 0.4594], ["Si", 0.7292, 0.7275, 0.4553], ["Si", 0.1213, 0.3808, 0.4157], ["Si", 0.372, 0.1213, 0.4105], ["Si", 0.1332, 0.8708, 0.4151], ["Si", 0.3913, 0.6222, 0.4086], ["Si", 0.6299, 0.368, 0.4161], ["Si", 0.8955, 0.1272, 0.4166], ["Si", 0.6238, 0.8873, 0.4187], ["Si", 0.8714, 0.6266, 0.409], ["Si", 0.0031, 0.254, 0.3667], ["Si", 0.2495, 0.9956, 0.3656], ["Si", 0.0036, 0.7525, 0.367], ["Si", 0.2505, 0.5003, 0.3675], ["Si", 0.5021, 0.2493, 0.3676], ["Si", 0.7564, 0.0061, 0.3703], ["Si", 0.5095, 0.7589, 0.3663], ["Si", 0.7454, 0.4962, 0.3662], ["Si", 0.125, 0.125, 0.3206], ["Si", 0.375, 0.375, 0.3206], ["Si", 0.125, 0.625, 0.3206], ["Si", 0.375, 0.875, 0.3206], ["Si", 0.625, 0.125, 0.3206], ["Si", 0.875, 0.375, 0.3206], ["Si", 0.625, 0.625, 0.3206], ["Si", 0.875, 0.875, 0.3206], ["Si", 0.0, 0.0, 0.2748], ["Si", 0.25, 0.25, 0.2748], ["Si", 0.0, 0.5, 0.2748], ["Si", 0.25, 0.75, 0.2748], ["Si", 0.5, 0.0, 0.2748], ["Si", 0.75, 0.25, 0.2748], ["Si", 0.5, 0.5, 0.2748], ["Si", 0.75, 0.75, 0.2748], ["Si", 0.125, 0.375, 0.229], ["Si", 0.375, 0.125, 0.229], ["Si", 0.125, 0.875, 0.229], ["Si", 0.375, 0.625, 0.229], ["Si", 0.625, 0.375, 0.229], ["Si", 0.875, 0.125, 0.229], ["Si", 0.625, 0.875, 0.229], ["Si", 0.875, 0.625, 0.229], ["Si", 0.0, 0.25, 0.1832], ["Si", 0.25, 0.0, 0.1832], ["Si", 0.0, 0.75, 0.1832], ["Si", 0.25, 0.5, 0.1832], ["Si", 0.5, 0.25, 0.1832], ["Si", 0.75, 0.0, 0.1832], ["Si", 0.5, 0.75, 0.1832], ["Si", 0.75, 0.5, 0.1832], ["Si", 0.125, 0.125, 0.1374], ["Si", 0.375, 0.375, 0.1374], ["Si", 0.125, 0.625, 0.1374], ["Si", 0.375, 0.875, 0.1374], ["Si", 0.625, 0.125, 0.1374], ["Si", 0.875, 0.375, 0.1374], ["Si", 0.625, 0.625, 0.1374], ["Si", 0.875, 0.875, 0.1374], ["Si", 0.9998, 0.0025, 0.0933], ["Si", 0.2471, 0.2526, 0.0891], ["Si", 0.9967, 0.5031, 0.094], ["Si", 0.2543, 0.7475, 0.0913], ["Si", 0.4976, 0.0033, 0.0868], ["Si", 0.7449, 0.249, 0.0927], ["Si", 0.4969, 0.4999, 0.0876], ["Si", 0.7421, 0.7523, 0.0903], ["Si", 0.1161, 0.3839, 0.046], ["Si", 0.3646, 0.1276, 0.0387], ["Si", 0.1239, 0.8752, 0.0498], ["Si", 0.361, 0.6185, 0.0386], ["Si", 0.6229, 0.3652, 0.0433], ["Si", 0.8604, 0.1129, 0.0491], ["Si", 0.6249, 0.8754, 0.0378], ["Si", 0.8707, 0.6238, 0.0487], ["Si", 0.9699, 0.2587, 0.0104], ["Si", 0.2487, 0.9748, 0.9961], ["Si", 0.9949, 0.755, 0.0067], ["Si", 0.1882, 0.5361, 0.9925], ["Si", 0.4973, 0.2482, 0.9927], ["Si", 0.7923, 0.9644, 0.9937], ["Si", 0.4693, 0.769, 0.9962], ["Si", 0.7774, 0.4714, 0.0038], ["O", 0.4852, 0.0653, 0.5136], ["O", 0.5248, 0.7094, 0.5613], ["O", 0.0086, 0.2947, 0.7998], ["Zr", 0.345, 0.1225, 0.8464], ["O", 0.3173, 0.8104, 0.6271], ["N", 0.778, 0.4202, 0.8174], ["Zr", 0.568, 0.4998, 0.5731], ["Tm", 0.3709, 0.4129, 0.8997], ["O", 0.6797, 0.9068, 0.8786], ["Zr", 0.0517, 0.2654, 0.5987], ["Zr", 0.336, 0.7387, 0.5602], ["N", 0.91, 0.8668, 0.979], ["Tm", 0.6221, 0.7108, 0.8843], ["Tm", 0.2366, 0.4633, 0.5217], ["N", 0.2096, 0.4698, 0.9405], ["O", 0.8109, 0.6272, 0.8749], ["O", 0.9214, 0.0543, 0.7], ["Tm", 0.9894, 0.0057, 0.9289], ["Zr", 0.8445, 0.627, 0.8073], ["Zr", 0.8647, 0.2138, 0.835], ["N", 0.2639, 0.5833, 0.5834], ["O", 0.2292, 0.5232, 0.8523], ["O", 0.9094, 0.8015, 0.7828], ["Tm", 0.9511, 0.8675, 0.7122], ["O", 0.277, 0.7848, 0.7602], ["Zr", 0.7115, 0.7642, 0.5684], ["O", 0.1495, 0.8069, 0.5601], ["N", 0.0885, 0.6557, 0.9771], ["O", 0.6317, 0.621, 0.4714], ["O", 0.0957, 0.9474, 0.7632], ["O", 0.9661, 0.5184, 0.7625], ["Zr", 0.7837, 0.9251, 0.8217], ["O", 0.1937, 0.9821, 0.9436], ["Tm", 0.0401, 0.1456, 0.7501], ["O", 0.1311, 0.376, 0.6448], ["O", 0.5646, 0.1462, 0.9602], ["O", 0.1924, 0.7754, 0.8787], ["O", 0.9121, 0.7575, 0.5833], ["O", 0.2681, 0.6687, 0.4979], ["O", 0.0392, 0.1779, 0.9709], ["O", 0.3128, 0.294, 0.4941], ["O", 0.7313, 0.3839, 0.6834], ["O", 0.4961, 0.7426, 0.9415], ["O", 0.7368, 0.2041, 0.5047], ["O", 0.4764, 0.658, 0.7476], ["Zr", 0.647, 0.7475, 0.7377], ["Zr", 0.2351, 0.9953, 0.6458], ["Tm", 0.11, 0.7081, 0.6239], ["O", 0.8795, 0.3647, 0.9824], ["O", 0.2588, 0.1938, 0.7827], ["O", 0.7808, 0.0419, 0.9447], ["Zr", 0.3649, 0.7383, 0.698], ["O", 0.6894, 0.7371, 0.8106], ["Tm", 0.3047, 0.1536, 0.5479], ["O", 0.9742, 0.1673, 0.8845], ["O", 0.9128, 0.0586, 0.8012], ["O", 0.2393, 0.9715, 0.8325], ["O", 0.7777, 0.2142, 0.7535], ["O", 0.3205, 0.3294, 0.5822], ["O", 0.5446, 0.7788, 0.6791], ["O", 0.6607, 0.9422, 0.5896], ["Tm", 0.5388, 0.9599, 0.6471], ["Zr", 0.2835, 0.9849, 0.7556], ["O", 0.1996, 0.09, 0.7035], ["O", 0.0316, 0.6468, 0.83], ["Zr", 0.9955, 0.7705, 0.5248], ["O", 0.2129, 0.4627, 0.7632], ["O", 0.9803, 0.6029, 0.6653], ["O", 0.2402, 0.602, 0.6778], ["O", 0.6943, 0.1019, 0.8284], ["Tm", 0.0967, 0.6128, 0.9045], ["O", 0.7429, 0.5805, 0.7413], ["Zr", 0.8181, 0.1903, 0.6771], ["O", 0.4376, 0.7439, 0.8574], ["Zr", 0.6287, 0.0908, 0.9017], ["O", 0.4906, 0.4947, 0.6343], ["N", 0.6292, 0.1231, 0.6836], ["O", 0.5956, 0.3042, 0.5892], ["Zr", 0.3483, 0.8519, 0.9046], ["N", 0.158, 0.1125, 0.4857], ["O", 0.4422, 0.0066, 0.8904], ["Tm", 0.3529, 0.639, 0.8065], ["O", 0.085, 0.3525, 0.5455], ["O", 0.373, 0.9342, 0.6977], ["O", 0.953, 0.8974, 0.8664], ["O", 0.9746, 0.9398, 0.5018], ["O", 0.7315, 0.5313, 0.9558], ["Zr", 0.3038, 0.4518, 0.6306], ["O", 0.3592, 0.8724, 0.9806], ["Zr", 0.8179, 0.397, 0.7479], ["Zr", 0.3581, 0.3374, 0.7589], ["O", 0.5433, 0.2876, 0.7654], ["O", 0.8775, 0.2149, 0.6149], ["O", 0.4956, 0.2326, 0.8649], ["O", 0.984, 0.4379, 0.8833], ["O", 0.8735, 0.3913, 0.4759], ["O", 0.3742, 0.3471, 0.6927], ["O", 0.785, 0.7723, 0.6901], ["O", 0.7298, 0.2725, 0.8863], ["Zr", 0.7883, 0.4528, 0.8989], ["O", 0.684, 0.9296, 0.7589], ["O", 0.4298, 0.4484, 0.8114], ["O", 0.2521, 0.2555, 0.8795], ["O", 0.3768, 0.8696, 0.48], ["N", 0.7182, 0.5882, 0.593], ["O", 0.5903, 0.4967, 0.8788], ["Zr", 0.0863, 0.4619, 0.8156], ["O", 0.0252, 0.5865, 0.4999], ["O", 0.4727, 0.485, 0.5103], ["O", 0.1558, 0.1108, 0.5986], ["O", 0.3962, 0.0558, 0.6109], ["O", 0.9594, 0.3105, 0.7088], ["O", 0.4373, 0.35, 0.9604], ["Tm", 0.0967, 0.3006, 0.9196], ["Zr", 0.0801, 0.8462, 0.8242], ["Tm", 0.0865, 0.4795, 0.7035], ["O", 0.4471, 0.053, 0.7841], ["Tm", 0.5538, 0.3133, 0.6605], ["O", 0.7879, 0.7664, 0.5054], ["Zr", 0.6167, 0.1074, 0.7557], ["Tm", 0.6387, 0.1326, 0.5556], ["O", 0.1021, 0.8655, 0.6653], ["Zr", 0.5925, 0.3632, 0.8307], ["Tm", 0.7905, 0.5885, 0.6615]]}, "definitions": "The barrier for holes is the channel's valence edge less the insulator's, and that for electrons is the insulator's conduction edge less the channel's. By our own rule, the glass's valence edge passes over one filled level for every 20 anions, which in oxides usually puts it 0.2 to 0.7 eV under the highest, and with nitrogen can put it further. Its conduction edge passes over up to as many empty levels that are spread over fewer than ten atoms.", "run_times": ["r²SCAN and HSE06 on the channel's crystal in our DFT code (8 atoms): 26 s on 16 vCPUs (Intel Xeon).", "melt, quench and vibrations of the glass with PET-MAD, 6 runs (95 atoms): 1,301 to 2,140 s each on 4 vCPUs (AMD EPYC, Intel Xeon).", "r²SCAN relaxation of the glass in our DFT code, 6 runs (95 atoms): 173 to 397 s each on 16 vCPUs (AMD EPYC, Intel Xeon).", "levels of the glass in our DFT code, once with HSE06 and twice with dielectric-dependent PBE0, 6 runs (95 atoms): 188 to 353 s each on 16 vCPUs (AMD EPYC, Intel Xeon).", "melt and quench of the insulator on the channel with PET-MAD, 10 runs (212 atoms): 607 to 1,398 s each on 16 vCPUs (AMD EPYC, Intel Xeon).", "r²SCAN relaxation of the stack in our DFT code, 10 runs (212 atoms): 144 to 315 s each on 16 vCPUs (AMD EPYC, Intel Xeon)."]}